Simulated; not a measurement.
{"formula": "K2TeBr6", "space_group": "Fm-3m", "property": "Bader charges", "method": {"name": "r²SCAN+rVV10, with Bader's analysis of the density", "program": "our DFT code", "known_error": "In our tests on over 100 crystals, our DFT code's and VASP's mean charges of an element differed by 0.01 e in the median, and by about 0.3 e at most, in perchlorates, where our DFT code's match a calculation with all the electrons."}, "notes": ["A Bader charge is not an oxidation state: in a salt it's usually smaller, and in an alloy it also counts how the atoms share the space.", "Our own script averages the atoms' charges, and gives any maximum of the density on a bond between two like atoms of a non-metal or metalloid to those atoms.", "The values leave out spin–orbit coupling.", "The remaining notes are on the crystal's structure and ground state.", "A real form can lie above another if it is made at high pressure or temperature. DFT can also misrank two forms, as r²SCAN puts rutile above anatase, and hcp Co above bcc.", "The gap of a halide in r²SCAN+rVV10 is typically 25 to 35% too narrow, by our tests."], "values": {"mean_charges_e": {"K": 0.89, "Te": 1.43, "Br": -0.54}, "mean_basin_volumes_Å3": {"K": 24.5, "Te": 19.0, "Br": 38.6}}, "structure": {"cell": {"a": 10.621}, "sites": [["K", "8c", 0.25, 0.25, 0.25], ["Te", "4a", 0, 0, 0], ["Br", "24e", 0.2541, 0, 0]], "relaxed_in": "r²SCAN+rVV10", "starting_structure": "a calculated one from the Materials Project"}, "ground_state": {"method": "r²SCAN+rVV10", "program": "our DFT code", "energy_above_hull_meV_per_atom": 23, "magnetic_order": "none"}, "notes_on_the_results": {"notes": ["The remaining notes are on the crystal's structure and ground state.", "The crystal lies 23 meV per atom above another structure of this formula, a measured one (COD 2107057) in space group P2_1/c."]}, "run_times": {"this_property": ["Our DFT code, r²SCAN+rVV10 single point with Bader charges (9 atoms, 5×5×5 k-mesh): 18 s on 4 vCPUs (Intel Xeon)."]}}